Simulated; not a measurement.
{"formula": "CaCu2S2", "space_group": "P-3m1", "property": "quasiparticle band gap", "method": {"name": "G₀W₀ from r²SCAN with the DFT code's correction for the incomplete basis, without phonons or spin–orbit coupling, but for the values that name the coupling", "program": "The DFT code, with the basis correction from", "known_error": "In our tests on 40 compounds of Cu, G₀W₀ from r²SCAN with the basis correction and the self-energy's diagonal alone missed 26 measured band gaps by 0.3 eV on average (by 14% in the median) and by 0.8 at worst, and was too wide in 6 and too narrow in 20. It lay from 0.19 eV below to 0.78 eV above the 14 measured optical gaps, which excitons can lower, and differed from them by 7% in the median. Spin–orbit coupling was included in those tests."}, "notes": ["For the gap with spin–orbit coupling, each band edge is moved as the coupling moves it in r²SCAN."], "caution": "The crystal's structure or ground state is in some doubt; see the notes after the results.", "structure": {"cell": {"a": 3.894, "c": 6.506}, "sites": [["Ca", "1a", 0, 0, 0], ["Cu", "2d", "1/3", "2/3", 0.3744], ["S", "2d", "1/3", "2/3", 0.7412]], "relaxed_in": "r²SCAN", "starting_structure": "a measured one from the Crystallography Open Database"}, "values": {"band_gap_eV": 2.46, "gap_type": "direct", "valence_top_at": "Γ", "conduction_bottom_at": "Γ", "least_direct_gap_eV": 2.46, "numerical_error_eV": 0.25, "quasiparticle_weight_at_valence_top": 0.73, "quasiparticle_weight_at_conduction_bottom": 0.8, "gap_between_the_same_states_in_r²SCAN_eV": 1.62, "gap_between_the_same_states_with_bare_exchange_eV": 10.9, "band_gap_with_spin_orbit_eV": 2.45, "least_direct_gap_with_spin_orbit_eV": 2.45}, "ground_state": {"method": "r²SCAN", "program": "dft", "energy_above_hull_meV_per_atom": 17, "band_gap_eV": 1.62, "magnetic_order": "none"}, "notes_on_the_results": {"notes": ["On 108 k-points, with the screening and the empty bands cut off at 100 eV, G₀W₀'s gap is an unconverged 1.91 eV between the final edge states. Extrapolating the mesh, from 64 and 108 points, changes that by +0.01 eV. The DFT code's own correction for the incomplete basis, taken from two further runs on that finer mesh, one without it and one with it and with the program's own choice of bands and screening cutoff, changes it by +0.53 eV. The numerical error is about ±0.25 eV, mostly from the basis. The basis's share of that error isn't measured for this crystal, but is taken as 40% of the correction, and at least 0.25 eV.", "The compact d levels of Cu converge very slowly with the basis in GW, so where they form a band edge, the gap rests on the DFT code's correction for that basis, and may be off by a few tenths of an eV.", "Spin–orbit coupling changes r²SCAN's gap by under 0.02 eV.", "As is usual, this G₀W₀ takes only the self-energy's diagonal, and linearises the quasiparticle equation. The weights Z are from the runs without the basis correction.", "The DFT code gives the quasiparticle levels and their correction for the basis, and our own scripts extrapolate them in k-points and interpolate them onto a denser mesh of k-points.", "The remaining notes are on the crystal's structure and ground state.", "Only estimates put some other structures of this formula higher, so one may still be lower. They rest partly on a stored DFT result in the DFT code's r²SCAN+rVV10, shifted by a fit to the scale of the DFT code's r²SCAN, and partly on a structure that a learned potential relaxed, and DFT didn't."]}, "run_times": {"this_property": ["G₀W₀@r²SCAN quasiparticle energies with their ground state, 2 runs (5 atoms, 224 bands, 100 eV screening cutoff): 9 s (4×4×4 k-mesh) and 14 s (108 k-points) on 4 vCPUs (AMD EPYC).", "r²SCAN single point with band energies (5 atoms, 144 k-points, bands at 25 k-points): 6 s on 4 vCPUs (Intel Xeon Platinum 8375C).", "G₀W₀@r²SCAN quasiparticle energies without the basis correction, with their ground state (5 atoms, 108 k-points, 224 bands, 100 eV screening cutoff): 44 s on 4 vCPUs (Intel Xeon).", "G₀W₀@r²SCAN quasiparticle energies with the basis correction, with their ground state (5 atoms, 108 k-points, 157 bands, 100 eV screening cutoff): 47 s on 4 vCPUs (Intel Xeon).", "r²SCAN+SOC single point with band energies (5 atoms, 144 k-points, with a search for the band edges over many further k-points): 11 s on 4 vCPUs (Intel Xeon 6975P-C).", "Together these used 8.7 vCPU-minutes."]}}